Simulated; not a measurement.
{"formula": "Tl2CeF6", "space_group": "Immm", "property": "Bader charges", "method": {"name": "r²SCAN, with Bader's analysis of the density", "program": "our DFT code", "known_error": "In our tests on over 100 crystals, our DFT code's and VASP's mean charges of an element differed by 0.01 e in the median, and by about 0.3 e at most, in perchlorates, where our DFT code's match a calculation with all the electrons."}, "notes": ["A Bader charge is not an oxidation state: in a salt it's usually smaller, and in an alloy it also counts how the atoms share the space.", "Our own script averages the atoms' charges, and gives any maximum of the density on a bond between two like atoms of a non-metal or metalloid to those atoms.", "The values leave out spin–orbit coupling.", "The remaining notes are on the crystal's structure and ground state.", "Without spin–orbit coupling, the gap in r²SCAN of a halide of Tl or Pb is typically about 10% too narrow."], "structure": {"cell": {"a": 4.076, "b": 6.4, "c": 12.815}, "sites": [["Tl", "4i", 0, 0, 0.3324], ["Ce", "2a", 0, 0, 0], ["F", "4h", 0, 0.307, 0.5], ["F", "8l", 0, 0.2113, 0.1359]], "relaxed_in": "r²SCAN", "starting_structure": "a calculated one, made by putting other elements into a structure from the Materials Project or the Crystallography Open Database and relaxing it with the learned potential PET-OMat"}, "values": {"mean_charges_e": {"Tl": 0.92, "Ce": 2.65, "F": -0.75}, "mean_basin_volumes_Å3": {"Tl": 29.2, "Ce": 15.1, "F": 15.0}}, "ground_state": {"method": "r²SCAN", "program": "our DFT code", "energy_above_hull_meV_per_atom": 0, "magnetic_order": "none"}, "notes_on_the_results": {"notes": ["The basins leave out 2% of the cell, where the density is under 0.001 electrons per bohr³."]}, "run_times": {"this_property": ["Our DFT code, r²SCAN single point with Bader charges (9 atoms, 243 k-points): 35 s on 4 vCPUs (Intel Xeon)."]}}